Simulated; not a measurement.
{"formula": "Ca6AlCr3Si6O24", "space_group": "C2/c", "property": "Bader charges", "method": {"name": "r²SCAN+U (U = 1 eV on Cr), with Bader's analysis of the density", "program": "our DFT code", "known_error": "In our tests on over 100 crystals, our DFT code's and VASP's mean charges of an element differed by 0.01 e in the median, and by about 0.3 e at most, in perchlorates, where our DFT code's match a calculation with all the electrons."}, "notes": ["Sites are numbered by element in the order of the structure's list, and are given only where an element's atoms differ by 0.05 e or more.", "A Bader charge is not an oxidation state: in a salt it's usually smaller, and in an alloy it also counts how the atoms share the space.", "Our own script averages the atoms' charges, and gives any maximum of the density on a bond between two like atoms of a non-metal or metalloid to those atoms.", "The remaining notes are on the crystal's structure and ground state.", "In our tests on oxides, the gap in r²SCAN with a U missed measured ones by 0.5 eV on average, and was about as often too wide as too narrow.", "r²SCAN+U can choose the wrong magnetic order, or give one to a crystal that really has none."], "values": {"mean_charges_e": {"Ca": 1.61, "Al": 2.61, "Cr": 1.93, "Si": 3.3, "O": -1.58}, "charges_of_unlike_sites_e": {"O1": -1.55, "O2": -1.55, "O3": -1.55, "O4": -1.55, "O5": -1.55, "O6": -1.66, "O7": -1.55, "O8": -1.55, "O9": -1.55, "O10": -1.66, "O11": -1.55, "O12": -1.66}, "mean_basin_volumes_Å3": {"Ca": 10.9, "Al": 3.3, "Cr": 7.7, "Si": 2.9, "O": 13.3}}, "structure": {"cell": {"a": 16.889, "b": 11.967, "c": 11.966, "beta": 134.87}, "sites": [["Ca", "4e", 0, 0.1235, 0.25], ["Ca", "4e", 0, 0.624, 0.25], ["Ca", "8f", 0.1237, 0.25, 0.624], ["Ca", "8f", 0.2498, 0.0006, 0.1261], ["Al", "4c", 0.25, 0.25, 0], ["Cr", "4a", 0, 0, 0], ["Cr", "4b", 0, 0.5, 0], ["Cr", "4d", 0.25, 0.25, 0.5], ["Si", "4e", 0, 0.3742, 0.25], ["Si", "4e", 0, 0.8719, 0.25], ["Si", "8f", 0.127, 0.2498, 0.1248], ["Si", "8f", 0.2504, 0.4974, 0.1234], ["O", "8f", 0.0401, 0.3454, 0.991], ["O", "8f", 0.0412, 0.1543, 0.0881], ["O", "8f", 0.0472, 0.0414, 0.8928], ["O", "8f", 0.0489, 0.4603, 0.2033], ["O", "8f", 0.0952, 0.2884, 0.3936], ["O", "8f", 0.0987, 0.2134, 0.8043], ["O", "8f", 0.1542, 0.0492, 0.6943], ["O", "8f", 0.1547, 0.4533, 0.6135], ["O", "8f", 0.2023, 0.0942, 0.4147], ["O", "8f", 0.2052, 0.4001, 0.9924], ["O", "8f", 0.2116, 0.2972, 0.3062], ["O", "8f", 0.2135, 0.2046, 0.1139]], "relaxed_in": "r²SCAN+U (U = 1 eV on Cr)", "starting_structure": "a calculated one from the Materials Project"}, "ground_state": {"method": "r²SCAN+U", "program": "our DFT code", "energy_above_hull_meV_per_atom": 1, "magnetic_order": "ferrimagnetic"}, "run_times": {"this_property": ["Our DFT code, r²SCAN+U single point with Bader charges (80 atoms, 60 k-points, spin-polarised): 3.8 min on 16 vCPUs (AMD EPYC)."]}}